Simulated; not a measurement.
{"formula": "YCo4", "space_group": "I4/mmm", "property": "magnetocrystalline anisotropy and orbital moments", "method": {"name": "r²SCAN with spin–orbit coupling, in the projected form, by second variation, summed by tetrahedra", "program": "dft", "known_error": "On 20 ferromagnetic metals in our tests, given their measured structures and orders, it had the measured easy direction for 16 and the anisotropy constant within a factor of two for 10, but another order can reverse its sign. r²SCAN has no unique form for spins that can tilt. On 60 random magnets with small cells, in the DFT code but with smearing, older PAW data and coarser k-meshes, the spin–orbit part in its multicollinear form, which we trust less, differed from the projected form's by a median of 21%, and had the other sign for 6. In the projected form, second variation came within 10% of self-consistent runs for 56 of the 58 of those that had both."}, "notes": ["The anisotropy is for 0 K, and includes the dipolar energy. We haven't tested the orbital moments against measurements.", "An element's sites are numbered as they come in the structure.", "The remaining notes are on the crystal's structure and ground state.", "r²SCAN puts the magnetic metals Cr, Fe and Co too low in energy beside many of their compounds, so one that has been made can seem unstable, most of all where that element is among its competing phases.", "r²SCAN can give a metal moments that are too large, or that the real one lacks, and can choose the wrong order."], "caution": "Some of these results are doubtful; see the notes after them.", "values": {"anisotropy_constant_MJ_per_m3": -0.094, "anisotropy_energy_meV_per_magnetic_atom": -0.011, "easy_plane_at_right_angles_to": "c", "direction_is_clear_of_the_k_point_error": false, "spin_magnetisation_T": 1.05, "orbital_moments_μB": {"spins along c": {"Y": -0.011, "Co1": 0.08, "Co2": 0.086}, "spins along a": {"Y": -0.016, "Co1": 0.081, "Co2": 0.078}}}, "structure": {"cell": {"a": 3.95, "c": 9.491}, "sites": [["Y", "2a", 0, 0, 0], ["Co", "4d", 0, 0.5, 0.25], ["Co", "4e", 0, 0, 0.3761]], "relaxed_in": "r²SCAN", "starting_structure": "a calculated one from the Alexandria database"}, "ground_state": {"method": "r²SCAN", "program": "dft", "energy_above_hull_meV_per_atom": 57, "magnetic_order": "ferromagnetic"}, "notes_on_the_results": {"notes": ["Spin–orbit coupling is added to the collinear state by second variation. In r²SCAN the spin moments within atomic spheres are Y −0.22, Co1 1.95, Co2 1.90 μB.", "The spins come out lying in the plane at right angles to c. Along c they cost 0.0109 meV per magnetic atom more, so K = −0.094 MJ/m³, to within about 0.095 from the k-points and how they are summed. K is too near its error, so which direction is easier isn't settled.", "In meV per magnetic atom, the energy along a less that along c is made of +0.0055 from spin–orbit coupling in second variation with smearing, −0.0051 from removing the smearing and −0.0113 from the dipolar fields between the atoms (without a sample's shape). Half the change in each element's spin–orbit energy is Y +0.0052, Co −0.0020. That splits what two elements cause together equally between them, and would add up to the first part if second order were exact. Here the shares add up to +0.0032, which is far from it, so they are at best a rough guide to which element causes the anisotropy.", "Orbital moments are means over a site's atoms, projected on orthogonalised (Löwdin) atomic orbitals, in second variation, and positive where parallel to the atom's spin.", "The anisotropy field 2|K|/M would be 0.225 T, but no field, magnetic hardness or energy product is given as a value, since K's sign isn't settled.", "The dipolar part is summed over the spin density of the run without spin–orbit coupling. It leaves out each atom's field on itself, taking an atom to be all the points that lie nearest to it. With touching spheres as the atoms, it would be −0.0116 meV per magnetic atom, in place of −0.0113.", "In its projected form, r²SCAN sees the spin density only along the direction that is being tested, so a tilt of the spins away from that direction has no exchange field.", "By the DFT code's own check, second variation's spin–orbit part may be off even in sign, through terms of higher order in the coupling or too coarse a k-mesh.", "The finest k-mesh has 4,096 points. The directions' energies are summed on it by tetrahedra, which have no smearing but converge more slowly with the k-mesh. The density, the spin and orbital moments and the elements' shares have a Gaussian smearing of 0.1 eV. The PAW data and the cutoff, of 561 eV, are the defaults of the DFT code."]}, "run_times": {"this_property": ["r²SCAN single point (5 atoms, 512 k-points, spin-polarised): 21 s on 4 vCPUs (Intel Xeon).", "NumPy and SciPy, dipolar sum over the spin density: 4 s on 4 vCPUs (Intel Xeon).", "r²SCAN single point with force-theorem magnetic anisotropy, continued from the converged state, 2 runs (5 atoms, 512 k-points, spin-polarised): 50 s and 2.7 min (4,096-point k-mesh for the non-self-consistent bands) on 4 vCPUs (Intel Xeon).", "Together these used 16 vCPU-minutes."]}}